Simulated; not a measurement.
{"property": "capture of carriers at a defect's level", "host": "wurtzite AlN", "formula": "AlN", "space_group": "P6_3mc", "defect": "Li on a site of Al next to Zn on a site of Al", "symbol": "Li_Al–Zn_Al", "level": "(+1/0)", "series": ["Capture at the levels of Li_Al–Zn_Al in wurtzite AlN", "Capture at the (+1/0) level of Li_Al in wurtzite AlN, alone and with a neighbouring defect", "Capture at the (+1/0) level of Zn_Al in wurtzite AlN, alone and with a neighbouring defect"], "method": "Every value is calculated by DFT, and not measured, in our plane-wave PAW DFT code. Each is under its method's name: the screened hybrid HSE06; DD-r²SCAN, which is r²SCAN with a share of 1/ε∞ = 0.236 of unscreened exact exchange; the middle-range hybrid HISS; or plain r²SCAN, whose gap is too narrow. The cell has 160 sites, on r²SCAN's lattice, with one mean-value k-point and smooth cutoffs centred on 480 eV (HSE06 and HISS) and 510 eV (DD-r²SCAN and r²SCAN). Each charge's start came from a search of many sites, shapes and spins in r²SCAN and HSE06, on an earlier build. HSE06 relaxed those starts. To find two states that a downhill path joins, one charge's structure is then given the other charge and relaxed. Each method relaxed both states at those spins, and followed each along the line through the minima, with closed shells kept unpolarised. Lower electronic states were searched for at both minima's structures, and not at the other points. The points take a looser SCF tolerance than the default, which moved a test's energy by under 0.2 meV. Where the carrier leaves its orbital on the defect, the difference of the two curves is extended as a straight line. Levels have Kumagai and Oba's correction (Phys. Rev. B 89, 195205), and count from that method's own band edges. The ions beyond the cell are added, as a second vibration that a point charge displaces, to the relaxation energies, Huang–Rhys factors, light, barriers and cross-sections. Cross-sections follow Alkauskas, Yan and Van de Walle (Phys. Rev. B 90, 075202), on each method's anharmonic curves. All take HSE06's electron–phonon coupling with the bands within 26 meV of the edge, uncorrected for the cell's charge, and a point charge's Sommerfeld factor at HSE06's harmonic mean mass. That analysis is by our own code. There is no spin–orbit coupling, dispersion term, vibrational entropy or narrowing of the gap by vibrations.", "lab_check": {"result": "This kind missed most of the marks that were set before it was compared with measurements. Only its levels passed. The figures are HSE06's, mostly for Si, Ge and GaN, and no gate oxide or silicon nitride was checked.", "levels": "Passed in HSE06 and DD-r²SCAN, and missed in the other two. 55 of 57 were found, and missed by 0.13 eV on average (10% of the gap), and by up to 0.67. DD-r²SCAN's missed by 0.13, HISS's by 0.18 and r²SCAN's by 0.28. Differences within a host missed by 0.14 eV, which is 90% of their mean size, though those over 0.2 eV had the right sign in 93% of pairs. The only three in oxides (Ga₂O₃ and ZnO) were all about 0.4 eV too shallow (34 to 71% of their depth). HSE06's gaps of GaN and AlN are 8% too narrow, and the other hybrids' 5 to 16% too wide. Oxides' gaps may be further off.", "relaxation_energies": "Missed. 20 were too large by 0.17 eV on average (53% of the measured mean), as an offset and not a factor, and the other hybrids' were larger still. In GaN about 0.07 eV of that comes from how the measured ones are defined. Changes within a host were good to 28%, and those over 0.1 eV had the right sign in 96% of pairs. Ten phonon energies were 37% too low, largely as they leave out the ions beyond the cell.", "light": "Missed. All 16 energies were too low, by 0.45 eV on average (17%; DD-r²SCAN's missed by 12% and HISS's by 11%) and by up to 1.3 in ZnO, though changes over 0.2 eV within a host all had the right sign. Ten widths in GaN were within 11% on average, but their order was unreliable.", "cross_sections": "Missed badly. 30 of 44 got a value. The 16 that release under three times their relaxation energy were off by a median factor of 10, and by up to 10⁵. The other 14 were off by a median factor of about 6,000, and by up to 10¹⁰ or more, nearly all too low, as were all 7 at attractive centres.", "barriers": "Missed. The cross-sections' own had a value for only 11, which missed by 0.02 eV on average, or as much as their size. Of the 16 classical barriers on the curves, 8 were under 0.1 eV, and the rest were 0.12 to 2.3 eV. So a high barrier or a small cross-section here doesn't show that the real capture is slow."}, "known_error": "A random sample, of 69 levels of 25 defects, was repeated in HSE06 in a cell about twice as large, at one k-point. In gaps over 2 eV the levels moved by 0.3% of the gap on average, the relaxation energies by 1.5% of their mean and the barriers by 5% of theirs. In narrower gaps those were 1.3%, 7% and 27%, the last mostly in a few cases. Cross-sections typically moved under twofold, but at worst by over 10⁵ (in Ge). By the later, fuller set of those repeats, about one in nine distances between the minima, and one in seven Huang–Rhys factors, moved by 10% or more. Searching 26 crossings in all coordinates changed their barriers by about 20% of their mean, and lowered 5 by over 0.1 eV. In a small cell, VASP's HSE06 repeated 172 sums of the two relaxation energies to 0.3% of their mean in the wider gaps, and to 0.5% in the narrower. In one more it ended in another electronic state, and was 55% higher. A barrier that rests on an extended curve is rough. Searching 61 defects again, with three times the random moves, found a lower state at 7 of their 183 stable charges (4%).", "definitions": "Q is the mass-weighted distance along the straight line from the higher charge's minimum (x = 0) to the lower's (x = 1). A charge's relaxation energy is its energy at the other's structure above its own minimum. Its phonon energy is from the cell's curvature along Q about that minimum, and its Huang–Rhys factor counts the phonons in its relaxation. A barrier on the curves is the least classical energy at which the two states meet, with the carrier at its band's edge. Tunnelling or a crossing off the line can make a real activation energy far lower, and a repulsive centre's field adds to it. Marcus's is (released − λ)²/4λ, for the mean relaxation energy λ, where the two are within twofold. A capture is inverted if it releases more than the final charge's relaxation energy. Light's energies are vertical ones, between the level and that band's edge. They're given where they lie in the gap and both charges keep the carrier on the defect, and don't show that it glows. A width is at half height, for a Gaussian. It takes one vibration along the line for all those in the cell, and so is narrower than they would give wherever soft and stiff ones both take part. A cross-section is for direct capture by many phonons alone, into one final structure, and is the coefficient over √(3kT/m), with the density-of-states mass. It leaves out capture through excited or hydrogen-like states, other vibrations, Auger capture and light, so a real one can be far larger. The carrier is taken to be in its band, though many oxides trap holes by themselves. A host's atom between the sites, with an empty site beside it, has sometimes just swung aside by about 1 Å, with its bonds whole. A small v is a vacancy.", "notes_with_values_in_HSE06_unless_they_name_another_method": ["Some of these results are doubtful; see the notes after them."], "band_gap_eV": {"HSE06": 5.59, "DD-r²SCAN": 6.65, "HISS": 6.62, "r²SCAN": 4.91}, "level_above_valence_band_eV": {"HSE06": 0.41, "DD-r²SCAN": 0.97, "HISS": 0.92, "r²SCAN": -0.12}, "distance_between_the_minima_u½Å": {"HSE06": 2.15, "DD-r²SCAN": 2.32, "HISS": 2.47, "r²SCAN": 1.19}, "longest_move_of_an_atom_Å": {"HSE06": 0.61, "DD-r²SCAN": 0.68, "HISS": 0.73, "r²SCAN": 0.26}, "part_of_each_relaxation_energy_from_ions_beyond_the_cell_eV": 0.2, "states": [{"charge": 1, "net_spin_μB": 2, "structure_in_HSE06": "One Zn lies on a 4-fold site of Al, with 4 N at 1.96 to 2.14 Å and 1 Li at 2.60 Å. One Li lies 0.72 Å from a 4-fold site of Al, with 4 N at 1.91 to 2.32 Å and 1 Zn at 2.60 Å. Those two atoms are 2.60 Å apart.", "relaxation_is_a_rough_one_from_an_extended_curve_in": "r²SCAN", "relaxation_energy_eV": {"DD-r²SCAN": 0.9, "HISS": 1.04, "r²SCAN": 0.38}, "phonon_energy_meV": {"HSE06": 33, "DD-r²SCAN": 36, "HISS": 38, "r²SCAN": 34}, "Huang_Rhys_factor": {"HSE06": 17.0, "DD-r²SCAN": 21.0, "HISS": 24.0, "r²SCAN": 7.0}}, {"charge": 0, "net_spin_μB": 3, "structure_in_HSE06": "One Zn lies on a 4-fold site of Al, with 4 N at 1.98 to 2.04 Å. One Li lies on a 4-fold site of Al, with 4 N at 1.96 to 2.13 Å. Those two atoms are 2.97 Å apart.", "relaxation_energy_eV": {"r²SCAN": 0.41}, "phonon_energy_meV": {"HSE06": 45, "DD-r²SCAN": 50, "HISS": 53, "r²SCAN": 40}, "Huang_Rhys_factor": {"HSE06": 10.0, "DD-r²SCAN": 12.0, "HISS": 13.0, "r²SCAN": 7.1}}], "electron_capture": {"reaction": "Li_Al–Zn_Al(+1) + e⁻ → Li_Al–Zn_Al(0)", "centre": "attractive", "energy_released_eV": {"HSE06": 5.18, "DD-r²SCAN": 5.68, "HISS": 5.69, "r²SCAN": 5.03}, "barrier_rests_on_an_extended_curve_in": "HSE06, DD-r²SCAN and HISS", "barrier_on_the_curves_eV": {"HSE06": "over 2.5", "DD-r²SCAN": "over 2.5", "HISS": "over 2.5", "r²SCAN": "over 2.5"}, "Marcus's_barrier_eV": {"HSE06": "over 2.5", "DD-r²SCAN": "over 2.5", "HISS": "over 2.5", "r²SCAN": "over 2.5"}, "emitted_light_eV": {"HSE06": 4.61, "DD-r²SCAN": 4.97, "HISS": 4.88, "r²SCAN": 4.62}, "its_width_at_0_K_eV": {"r²SCAN": 0.4}, "absorbed_light_that_frees_the_carrier_eV": {"DD-r²SCAN": 6.59}, "no_cross_section": "No usable electron–phonon coupling was obtained."}, "hole_capture": {"reaction": "Li_Al–Zn_Al(0) + h⁺ → Li_Al–Zn_Al(+1)", "centre": "neutral", "energy_released_eV": {"HSE06": 0.41, "DD-r²SCAN": 0.97, "HISS": 0.92, "r²SCAN": -0.12}, "barrier_rests_on_an_extended_curve_in": "DD-r²SCAN", "barrier_on_the_curves_eV": {"HSE06": 0.04, "DD-r²SCAN": 0.0, "HISS": 0.0}, "Marcus's_barrier_eV": {"HSE06": 0.02, "DD-r²SCAN": 0.01, "HISS": 0.0, "r²SCAN": 0.17}, "emitted_light_eV": {"DD-r²SCAN": 0.06}, "absorbed_light_that_frees_the_carrier_eV": {"HSE06": 0.98, "DD-r²SCAN": 1.67, "HISS": 1.74, "r²SCAN": 0.29}, "no_cross_section": "No usable electron–phonon coupling was obtained."}, "agreement_between_methods": {"the_level_lies": {"in the gap's lower half": "HSE06, DD-r²SCAN and HISS", "outside the gap": "r²SCAN"}, "the_lower_barrier_on_the_curves_is": {"the hole's": "HSE06, DD-r²SCAN, HISS and r²SCAN"}, "the_electron's_capture_is": {"inverted": "HSE06, DD-r²SCAN, HISS and r²SCAN"}, "the_hole's_capture_is": {"not inverted": "HSE06, HISS and r²SCAN", "inverted": "DD-r²SCAN"}, "range_of_λ_among_the_hybrids_as_percent_of_its_mean": 37}, "atoms_in_HSE06": {"orbital_that_takes_the_carrier": "By Löwdin's projections at x = 0.67 and one k-point, which can make like atoms differ, it has 68% on N7 (mostly p), 6% on N10 (mostly p) and 5% on N9 (mostly p), and 4% on the half of the atoms that is furthest from the defect.", "bonds_and_near_distances_that_change_most_Å_from_+1_to_0": ["N7–Li1 2.819 → 2.030", "N4–Li1 2.321 → 3.000", "Zn1–Li1 2.604 → 2.970", "N5–N7 3.45 → 3.29", "N6–N7 3.44 → 3.29", "N1–Zn1 2.136 → 2.040", "N5–Li1 2.053 → 2.131", "N6–Li1 2.053 → 2.129"], "columns": "atom | place at x = 0, in Å from the defect's middle | move to x = 1, in Å | moments at x = 0 and 1, in μB | Bader charges likewise", "nearest_atoms": ["Zn1 | -0.78 -0.46 -0.94 | 0.05 0.03 0.07 | 0.07 0.06 | 1.11 1.12", "Li1 | 0.78 0.46 0.94 | -0.02 -0.02 0.61 | 0.06 0.07 | 0.88 0.88", "N1 | -0.85 -0.50 1.20 | -0.05 -0.03 -0.03 | 0.61 0.62 | -1.73 -1.74", "N2 | -2.41 0.52 -1.43 | 0.01 -0.01 0.00 | 0.05 0.05 | -2.27 -2.28", "N3 | -0.76 -2.36 -1.43 | 0.00 0.01 0.00 | 0.05 0.04 | -2.27 -2.28", "N4 | 0.90 0.52 -1.38 | 0.01 0.00 -0.07 | 0.02 0.02 | -2.32 -2.31", "N5 | 0.80 2.51 0.98 | 0.00 -0.01 0.01 | 0.68 0.66 | -1.80 -1.83", "N6 | 2.56 -0.56 0.99 | -0.01 0.00 0.01 | 0.68 0.66 | -1.81 -1.83", "N7 | 0.79 0.46 3.76 | 0.00 0.00 -0.18 | -0.65 0.17 | -1.77 -2.33", "N8 | -0.76 -0.44 6.05 | 0.00 0.00 -0.01 | -0.04 0.01 | -2.45 -2.48", "N9 | 0.80 2.25 6.05 | 0.00 0.01 -0.01 | -0.04 0.01 | -2.45 -2.48", "N10 | 2.35 -0.44 6.05 | 0.00 0.00 -0.01 | -0.04 0.01 | -2.45 -2.48"]}, "curves_in_HSE06": {"columns": "x | Q in u½Å | the cell's energy in eV above its own minimum, of Li_Al–Zn_Al(+1) | of Li_Al–Zn_Al(0). Brackets mark a point that the curve leaves out, as one charge's electrons are changing their state there or before it, and a dash one that wasn't obtained.", "points": ["-1.28 | -2.76 | 2.710 | (3.726)", "-1.07 | -2.30 | 1.493 | (2.397)", "-0.82 | -1.76 | 0.699 | (1.478)", "-0.49 | -1.05 | 0.193 | (0.811)", "0.00 | 0.00 | 0.000 | (0.370)", "0.17 | 0.36 | 0.016 | (0.285)", "0.33 | 0.72 | 0.061 | (0.212)", "0.50 | 1.08 | 0.132 | (0.143)", "0.67 | 1.44 | 0.229 | 0.078", "0.83 | 1.79 | 0.355 | 0.024", "1.00 | 2.15 | 0.506 | 0.000", "1.42 | 3.07 | (0.845) | 0.345", "1.53 | 3.30 | – | 0.631", "1.71 | 3.69 | – | 1.477", "1.86 | 4.01 | – | 2.698"]}, "host_crystal": {"primitive_cell_Å": ["3.1071 0.0000 0.0000", "-1.5536 2.6908 0.0000", "0.0000 0.0000 4.9789"], "supercell_matrix": [[-4, 0, 0], [1, -2, 2], [2, 5, 0]], "nearest_image_Å": 12.4, "means_over_directions_in_r²SCAN": {"optical_permittivity": 4.24, "static_permittivity": 8.23, "mean_longitudinal_optical_phonon_meV": 113}, "masses_of_one_band_and_valley_in_HSE06": {"electron": {"density_of_states": 0.3, "harmonic_mean": 0.3}, "hole": {"density_of_states": 1.6, "harmonic_mean": 0.64}}}, "notes_on_the_results": {"notes_with_values_in_HSE06_unless_they_name_another_method": ["The search for starts, in HSE06 or r²SCAN, met a state well under its own lowest Li_Al–Zn_Al(+1), at this charge or another, in which the host had rearranged further or another defect had formed. That state wasn't taken as a start.", "In the search for starts Li_Al–Zn_Al(+1) had another spin within 0.1 eV, so its spin is undecided.", "In r²SCAN the search's lowest Li_Al–Zn_Al(+1) had a net spin of 4 μB, but that method's values here are at HSE06's spin.", "Li_Al–Zn_Al(+1) has opposed moments, and may be a broken-symmetry stand-in for its true spin state.", "In the search for starts Li_Al–Zn_Al(0) had another spin within 0.1 eV, so its spin is undecided.", "In HSE06 the relaxation energy of Li_Al–Zn_Al(0) is from a calculated point that the curves leave out. The extended curve passes above it, at 0.74 eV, since the extension can overshoot.", "In HSE06, DD-r²SCAN and HISS an atom moves by over 0.6 Å, so one straight vibration describes the change only roughly.", "In DD-r²SCAN and HISS the curves leave out a point between the minima, so barriers beyond it are less sure.", "In r²SCAN an atom ended over 0.25 Å from its start, so the values are for another structure than HSE06's.", "In r²SCAN the level lies outside the gap, so one of the two charges would give up its carrier to a band.", "In r²SCAN the curves leave out one or more points at or between the minima, from where the energy or slope breaks from their trend, so barriers beyond that are less sure."]}, "run_times": ["HSE06 relaxation and search for lower electronic states in our DFT code, 3 runs (160 atoms): 23 to 43 s each on one H100.", "HSE06 in our DFT code: both charges' relaxations, the points of both curves, and the searches for lower electronic states (160 atoms): 266 s on one H100.", "HSE06 relaxation of the perfect supercell, and band edges in the primitive cell, in our DFT code (160 atoms): 16 s on one H200.", "HSE06 electron–phonon couplings with the band edges in our DFT code (160 atoms): 66 s on one H100.", "DD-r²SCAN in our DFT code: both charges' relaxations, the points of both curves, and the searches for lower electronic states (160 atoms): 301 s on one H100.", "DD-r²SCAN relaxation of the perfect supercell, and band edges in the primitive cell, in our DFT code (160 atoms): 17 s on one H200.", "HISS in our DFT code: both charges' relaxations, the points of both curves, and the searches for lower electronic states (160 atoms): 295 s on one H100.", "HISS relaxation of the perfect supercell, and band edges in the primitive cell, in our DFT code (160 atoms): 34 s on one H200.", "r²SCAN in our DFT code: both charges' relaxations, the points of both curves, and the searches for lower electronic states (160 atoms): 879 s on 32 vCPUs (AMD EPYC 9755).", "r²SCAN relaxation of the perfect supercell, and band edges in the primitive cell, in our DFT code (160 atoms): 12 s on one H200."]}